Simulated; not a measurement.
{"formula": "CsB5O8", "space_group": "Pnma", "property": "effective masses", "method": {"name": "r²SCAN without spin–orbit coupling or phonons, as the bare bands' conductivity masses, averaged over each edge's carriers at 300 K", "program": "The DFT code and BoltzTraP2 26.3.1", "known_error": "We have no test on bands as narrow as its holes', whose masses depend strongly on the functional, and whose real carriers often hop as small polarons, while in our tests the electrons' masses of 12 semiconductors were 8% off HSE06's."}, "notes": ["A carrier's mass is the harmonic mean over directions.", "The distance to the next band is the least at one k-point, among the states within 0.1 eV of the edge.", "The remaining notes are on the crystal's structure and ground state.", "A real form can lie above another if it is made at high pressure or temperature. DFT can also misrank two forms, as r²SCAN puts rutile above anatase, and hcp Co above bcc.", "The gap in r²SCAN is typically 20 to 30% too narrow, by our tests."], "values": {"electron_mass_mₑ": 0.56, "electron_masses_by_direction_mₑ": {"along b": 0.53, "along c": 0.57, "along a": 0.57}, "electron_density_of_states_mass_mₑ": 0.55, "effective_density_of_conduction_states_at_300_K_per_cm3": 1e+19, "conduction_bottom_at": "Γ", "distance_to_the_next_conduction_band_eV": 0.35, "hole_mass_mₑ": 6.1, "hole_masses_by_direction_mₑ": {"along c": 5.0, "along a": 6.5, "along b": 7.4}, "hole_density_of_states_mass_mₑ": 8.8, "effective_density_of_valence_states_at_300_K_per_cm3": 6.6e+20, "valence_top_at": "Γ", "distance_to_the_next_valence_band_eV": 0.0}, "structure": {"cell": {"a": 7.957, "b": 9.616, "c": 8.368}, "sites": [["Cs", "4c", 0.0445, 0.25, 0.2113], ["B", "4c", 0.4125, 0.25, 0.8846], ["B", "8d", 0.229, 0.1373, 0.6511], ["B", "8d", 0.2485, 0.529, 0.4157], ["O", "4c", 0.0988, 0.25, 0.6171], ["O", "4c", 0.3488, 0.25, 0.7154], ["O", "8d", 0.1402, 0.6272, 0.4702], ["O", "8d", 0.1824, 0.0364, 0.7657], ["O", "8d", 0.206, 0.5836, 0.0048]], "relaxed_in": "r²SCAN", "starting_structure": "a calculated one from the Materials Project"}, "ground_state": {"method": "r²SCAN", "program": "dft", "energy_above_hull_meV_per_atom": 6, "magnetic_order": "none"}, "notes_on_the_results": {"notes": ["The remaining notes are on the crystal's structure and ground state.", "The crystal lies 6 meV per atom above another structure of this formula, one from the Materials Project in space group Pbca."]}, "run_times": {"this_property": ["r²SCAN single point with band energies, 6 runs (56 atoms, 3×3×3 k-mesh): from 9 s (bands at 1 k-point) to 82 s (bands at 320 k-points) on 16 vCPUs (AMD EPYC), summing to 4.3 min.", "BoltzTraP2, band interpolation and Boltzmann transport (56 atoms, 12 bands, 396 irreducible k-points): 4 s on 4 vCPUs (AMD EPYC).", "Together these used 70 vCPU-minutes."]}}